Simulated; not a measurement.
{"formula": "MgGaAl", "space_group": "P-6m2", "property": "Bader charges", "method": {"name": "r²SCAN, with Bader's analysis of the density", "program": "our DFT code", "known_error": "In our tests on over 100 crystals, our DFT code's and VASP's mean charges of an element differed by 0.01 e in the median, and by about 0.3 e at most, in perchlorates, where our DFT code's match a calculation with all the electrons."}, "notes": ["A Bader charge is not an oxidation state: in a salt it's usually smaller, and in an alloy it also counts how the atoms share the space.", "Our own script averages the atoms' charges, and gives any maximum of the density on a bond between two like atoms of a non-metal or metalloid to those atoms.", "Electrons between the atoms, as in an electride, count as an atom's unless the density has a maximum there."], "caution": "The crystal's structure or ground state is in some doubt; see the notes after the results.", "structure": {"cell": {"a": 4.549, "c": 3.026}, "sites": [["Mg", "1a", 0, 0, 0], ["Ga", "1d", "1/3", "2/3", 0.5], ["Al", "1f", "2/3", "1/3", 0.5]], "relaxed_in": "r²SCAN", "starting_structure": "a calculated one from the Alexandria database"}, "values": {"mean_charges_e": {"Mg": 1.55, "Ga": -1.6, "Al": 0.05}, "mean_basin_volumes_Å3": {"Mg": 6.5, "Ga": 28.2, "Al": 19.6}}, "ground_state": {"method": "r²SCAN", "program": "our DFT code", "energy_above_hull_meV_per_atom": 75, "magnetic_order": "none"}, "notes_on_the_results": {"notes": ["The remaining notes are on the crystal's structure and ground state.", "The crystal lies 75 meV per atom above another structure of this formula, one from Alexandria in space group Pnma."]}, "run_times": {"this_property": ["Our DFT code, r²SCAN single point with Bader charges (3 atoms, 4,950 k-points): 16 s on 4 vCPUs (Intel Xeon)."]}}